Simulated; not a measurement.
{"formula": "WAl2", "space_group": "Cmcm", "property": "Bader charges", "method": {"name": "r²SCAN, with Bader's analysis of the density", "program": "our DFT code", "known_error": "In our tests on over 100 crystals, our DFT code's and VASP's mean charges of an element differed by 0.01 e in the median, and by about 0.3 e at most, in perchlorates, where our DFT code's match a calculation with all the electrons."}, "notes": ["Sites are numbered by element in the order of the structure's list, and are given only where an element's atoms differ by 0.05 e or more.", "A Bader charge is not an oxidation state: in a salt it's usually smaller, and in an alloy it also counts how the atoms share the space.", "Our own script averages the atoms' charges, and gives any maximum of the density on a bond between two like atoms of a non-metal or metalloid to those atoms.", "Electrons between the atoms, as in an electride, count as an atom's unless the density has a maximum there.", "The values leave out spin–orbit coupling."], "structure": {"cell": {"a": 3.706, "b": 13.195, "c": 3.681}, "sites": [["W", "4c", 0, 0.0957, 0.25], ["Al", "4c", 0, 0.43, 0.25], ["Al", "4c", 0, 0.7479, 0.25]], "relaxed_in": "r²SCAN", "starting_structure": "a calculated one from the Alexandria database"}, "values": {"mean_charges_e": {"W": -2.92, "Al": 1.46}, "charges_of_unlike_sites_e": {"Al1": 1.39, "Al2": 1.53}, "mean_basin_volumes_Å3": {"W": 29.5, "Al": 7.8}}, "ground_state": {"method": "r²SCAN", "program": "our DFT code", "energy_above_hull_meV_per_atom": 53, "magnetic_order": "none"}, "run_times": {"this_property": ["Our DFT code, r²SCAN single point with Bader charges (6 atoms, 1,080 k-points): 87 s on 4 vCPUs (Intel Xeon)."]}}